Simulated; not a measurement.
{"formula": "B4C", "space_group": "Cm", "property": "a structure, formation energy and energy above competing phases from up to four learned potentials", "method": {"name": "a look by learned potentials, starting from the crystal as relaxed in r²SCAN", "program": "UPET 0.3.1; MACE 0.3.16; ASE 3.30", "run_in": "the learned potential PET-MAD", "as_run": ["Learned potentials relaxed the crystal again, with its symmetry kept, so the structure and all values here come from their relaxations and not from DFT's. They give no moments and no gap. This is PET-MAD's structure."], "in_general": "Up to four learned potentials, and not DFT, relax the crystal, its elements and its likeliest competing phases: PET-MAD 1.6 and PET-OMATPES, which learned r²SCAN, and PET-OMat and MACE-MPA-0, which learned PBE. The first that suits it gives the values. None has dispersion or tells magnetic orders apart. For nine in ten dense, nonmagnetic crystals, volume was within 1% of r²SCAN's, and energy above competing phases within 25 meV per atom. ASE relaxes each structure, and our own scripts compare their energies. A gas is taken as a solid, with a fixed correction to r²SCAN's gas in the potentials that learned that functional.", "caveats": ["Real boron carbide has mostly B₁₁C icosahedra and C–B–C chains, and is rhombohedral because the C takes different places in different icosahedra. In this ordered monoclinic model it always takes the same."]}, "notes": ["potential | learned from | space group | volume (Å³ per atom) | formation energy (eV per atom) | height above the lowest mixture (meV per atom)", "Fixed settings of the potentials' relaxations of a crystal and its competing phases, unless a run says otherwise: BFGS moves the atoms and the cell together, in steps of up to 0.15 Å, until the forces are under 0.003 eV/Å or ten energies in a row lie within 0.04 meV per atom. It stops after 300 steps, or fewer in a cell of over 20 atoms, and has then settled only if its energy moved by under 2 meV per atom in the last fifth of those steps."], "caution": "Some of these results are doubtful; see the notes after them.", "values": {"volume_in_a_learned_potential_at_its_own_relaxed_structure_in_Å³_per_atom": 7.23, "formation_energy_in_a_learned_potential_at_its_own_relaxed_structures_in_eV_per_atom": -0.12, "energy_above_competing_phases_in_a_learned_potential_at_its_own_relaxed_structures_in_meV_per_atom": -17}, "structure": {"cell": {"a": 8.753, "b": 5.594, "c": 5.045, "beta": 118.8}, "sites": [["B", "2a", 0, 0, 0], ["B", "2a", 0.1852, 0, 0.6568], ["B", "2a", 0.3834, 0, 0.6312], ["B", "2a", 0.6939, 0, 0.8083], ["B", "4b", 0.0249, 0.1625, 0.324], ["B", "4b", 0.1327, 0.2568, 0.1185], ["B", "4b", 0.2509, 0.2543, 0.5141], ["B", "4b", 0.3566, 0.161, 0.304], ["C", "2a", 0.1965, 0, 0.9944], ["C", "2a", 0.5729, 0, 0.9232], ["C", "2a", 0.8177, 0, 0.701]], "relaxed_in": "r²SCAN", "starting_structure": "a calculated one from the Materials Project"}, "notes_on_the_results": {"notes": ["Learned potentials relaxed the crystal again, with its symmetry kept, so the structure and all values here come from their relaxations and not from DFT's. They give no moments and no gap. This is PET-MAD's structure.", "Relaxed B₄C: space group Cm, 15 atoms in the primitive cell, 7.23 Å³ per atom, 2.54 g/cm³", "{\"group\": \"Cm\", \"cell\": {\"a\": 8.765, \"b\": 5.604, \"c\": 5.026, \"beta\": 118.59}, \"sites\": [[\"B\", \"2a\", 0, 0, 0], [\"B\", \"2a\", 0.1845, 0, 0.6585], [\"B\", \"2a\", 0.3822, 0, 0.634], [\"B\", \"2a\", 0.6928, 0, 0.8097], [\"B\", \"4b\", 0.0247, 0.1628, 0.3247], [\"B\", \"4b\", 0.1324, 0.2557, 0.1177], [\"B\", \"4b\", 0.2505, 0.2543, 0.516], [\"B\", \"4b\", 0.3559, 0.1602, 0.305], [\"C\", \"2a\", 0.1934, 0, 0.9922], [\"C\", \"2a\", 0.5722, 0, 0.9254], [\"C\", \"2a\", 0.8173, 0, 0.7022]]}", "Neighbours: B1 and B6 have 2 C at 1.58 to 1.75 Å and 4 B at 1.76 to 1.80 Å. B2, B3 and B7 have 1 C at 1.61 to 1.64 Å and 5 B at 1.75 to 1.83 Å. B4 has 2 C at 1.43 Å (178° apart). B5 has 6 B at 1.74 to 1.83 Å. B8 has 5 B (1 at 1.74, 1 at 1.79 and 3 at 1.80 Å) and 1 C at 1.78 Å. C1 has 6 B at 1.64 to 1.78 Å. C2 has 4 B (1 at 1.43 and 3 at 1.61 Å). C3 has 4 B (1 at 1.43, 1 at 1.58 and 2 at 1.61 Å).", "PET-MAD | r²SCAN | Cm | 7.23 | −0.120 | −17", "PET-OMATPES | r²SCAN | Cm | 7.23 | −0.125 | −41", "PET-OMat | PBE | Cm | 7.27 | −0.072 | 9", "MACE-MPA-0 | PBE | Cm | 7.31 | −0.044 | 51", "Each potential's energies are on its own scale. It relaxed the elements too, and the listed phases that were likeliest to compete: 2 compounds of other formulas. In PET-MAD the energy above these competing phases is −17 meV per atom, which is the height above the mixture.", "In each potential, the lowest mixture is 92% B₁₃C₂ (from the Materials Project, space group R-3m) and 8% elemental C (space group P6_3/mmc), by atoms.", "The two that learned PBE differ by over 40 meV per atom in a height, although their atoms are arranged alike, so at least one of them is far off here.", "Relaxing the crystal took 18 steps in PET-MAD, 19 steps in PET-OMATPES (from PET-MAD's result), 16 steps in PET-OMat and 16 steps in MACE-MPA-0."]}, "run_times": {"this_calculation": ["The learned potentials MACE-MPA-0, PET-MAD, PET-OMat and PET-OMATPES, relaxation in each, 7 runs: from 24 s (4 atoms) to 69 s (28 atoms) on 4 vCPUs (AMD EPYC), summing to 4.3 min."]}}